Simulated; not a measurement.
{"formula": "Rh6IrAl", "space_group": "P4/mmm", "property": "relaxed structure and formation energy", "method": {"name": "r²SCAN", "program": "dft", "known_error": "On alloys and other crystals with few anions or none in our tests, it missed measured formation enthalpies by 0.05 eV per atom and volumes by 1.5% on average. Its competing phases and elements may have used any of our builds. Put on one zero, their energies agreed within 0.13 meV per atom in nine of ten, but about one magnetic run in fifty ended in another state."}, "notes": ["A learned potential took the relaxation's first steps, and DFT finished it. No distortion of lower symmetry was looked for, except any that an order of spins or orbitals brings, so the crystal may be unstable against one.", "The values with spin–orbit coupling rest on a further run, with no atom moved. All the others leave it out.", "The hull is built from a list of measured and predicted phases of these elements, in the same method. Most of those were relaxed by a learned potential and then loosely by DFT, which in a few left the potential's cell as it was.", "In our tests the cohesive energies of 22 transition metals missed by 0.4 eV per atom on average, and a compound carries its elements' errors in proportion.", "The states at the Fermi level are averaged over about 0.1 eV.", "A label such as Rh1 counts that element's sites, in the structure's order.", "The formation energy is relative to fcc Rh, fcc Ir and fcc Al.", "Our list of phases has no other structure of this formula, so none was compared."], "values": {"formation_energy_eV_per_atom": -0.272, "energy_above_hull_meV_per_atom": 30, "cohesive_energy_eV_per_atom": 5.69, "band_gap_eV": 0.0, "states_at_fermi_level_per_eV_per_atom": 0.76, "unenhanced_sommerfeld_coefficient_mJ_per_K2_per_mol_of_atoms": 1.79, "density_g_per_cm3": 12.62, "volume_Å3_per_atom": 13.76, "magnetic_order": "none", "formation_energy_with_spin_orbit_eV_per_atom": -0.276, "band_gap_with_spin_orbit_eV": 0.0, "states_at_fermi_level_with_spin_orbit_per_eV_per_atom": 0.8, "dimensions_of_bonding": 3, "is_polar": false, "nearest_neighbours_Å": {"Rh–Al": 2.68, "Rh–Ir": 2.68, "Rh–Rh": 2.68}, "neighbours": {"Rh1": "8 Rh at 2.68 Å and 4 Ir at 2.68 Å [cuboctahedron]", "Rh2": "4 Al at 2.68 Å and 8 Rh at 2.71 Å [cuboctahedron]", "Rh3": "8 Rh (6 at 2.68 and 2 at 2.71 Å), 2 Ir at 2.68 Å and 2 Al at 2.71 Å [cuboctahedron]", "Ir": "12 Rh at 2.68 Å [cuboctahedron]", "Al": "12 Rh (4 at 2.68 and 8 at 2.71 Å) [cuboctahedron]"}, "shortest_distances_of_other_pairs_Å": {"Ir–Ir": 3.8, "Al–Al": 3.8, "Ir–Al": 3.82}, "lowest_mixture_of_other_formulas": [{"formula": "Rh4Ir", "space_group": "I4/m", "share_of_atoms": 0.625, "formation_energy_eV_per_atom": -0.018, "structure_is_from": "Alexandria"}, {"formula": "RhAl", "space_group": "Pm-3m", "share_of_atoms": 0.25, "formation_energy_eV_per_atom": -1.167, "structure_is_from": "the Materials Project"}, {"formula": "Rh", "share_of_atoms": 0.125}], "energy_above_that_mixture_meV_per_atom": 30}, "structure": {"cell": {"a": 3.797, "c": 7.633}, "sites": [["Rh", "1a", 0, 0, 0], ["Rh", "1b", 0, 0, 0.5], ["Rh", "4i", 0, 0.5, 0.2473], ["Ir", "1c", 0.5, 0.5, 0], ["Al", "1d", 0.5, 0.5, 0.5]], "relaxed_in": "r²SCAN", "before_relaxation": {"source": "a calculated one from the Alexandria database", "space_group": "P4/mmm", "cell": {"a": 3.839, "c": 7.689}, "sites": [["Rh", "1a", 0, 0, 0], ["Rh", "1b", 0, 0, 0.5], ["Rh", "4i", 0, 0.5, 0.2474], ["Ir", "1c", 0.5, 0.5, 0], ["Al", "1d", 0.5, 0.5, 0.5]]}}, "notes_on_the_results": {"notes": ["No lower state came from starting with parallel or opposed spins."]}, "run_times": {"relaxation_and_ground_state": ["The learned potential PET-MAD, first guess at the structure, which DFT may not use (8 atoms): 14 s on 4 vCPUs (AMD EPYC).", "r²SCAN single point, 12 runs: from 6 s (8 atoms, 294 k-points, light settings) to 30 s (16 atoms, 196 k-points, spin-polarised, light settings) on 4 vCPUs (AMD EPYC), summing to 2.6 min.", "r²SCAN single point (16 atoms, 192 k-points, spin-polarised, light settings): 13 s on 16 vCPUs (AMD EPYC).", "r²SCAN relaxation (8 atoms, 384 k-points, 5 steps): 15 s on 4 vCPUs (AMD EPYC).", "r²SCAN relaxation (8 atoms, 810 k-points, 3 steps): 9 s on 16 vCPUs (AMD EPYC).", "r²SCAN single point with band energies (8 atoms, 384 k-points, bands at 175 k-points): 18 s on 4 vCPUs (AMD EPYC).", "r²SCAN single point with density of states (8 atoms, 216 k-points, 1,728-point k-mesh for the density of states): 17 s on 4 vCPUs (AMD EPYC).", "r²SCAN+SOC single point with density of states (8 atoms, 216 k-points, 1,728-point k-mesh for the density of states): 18 s on 16 vCPUs (AMD EPYC).", "Together these used 25 vCPU-minutes."]}}